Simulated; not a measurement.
{"material": "amorphous Al₂Si₂O₇ on monolayer WS₂", "family": "amorphous insulators on monolayer channels", "design": {"channel": "WS2", "host": "Al", "guest": "Si", "share": 0.5, "nitrogen": 0}, "what": "one periodic stack of amorphous Al₂Si₂O₇ and monolayer WS₂, with two interfaces", "formula": "Al24W12H8O88S24Si24", "method": "A stack is periodic, with one perfect trigonal prismatic sheet of 12 formula units between the two faces of a film of the insulator. The film was melted and quenched alone by the learned potential PET-MAD, with every mass set to 25 u, and four hydrogens on each face, which extra anions balance (two H₂O in an oxide). Restraints kept it within 21 Å, the anions apart, and each hydrogen on an anion near its face. That potential, with D3's dispersion, laid the sheet on the film and set the stack's height. Then r²SCAN+rVV10 relaxed its atoms for up to about eight steps at Γ, and r²SCAN at one other k-point lined up the sheet and the film's middle by the potentials at their atoms. The insulator's edges are medians over 6 cells of the glass alone, which PET-MAD quenched and r²SCAN relaxed. They are from PBE0 with 1/ε∞ of exact exchange, in one snapshot of PET-MAD's zero-point and 300 K vibrations. The sheet is cut from the 2H crystal, as r²SCAN+rVV10 relaxes that. Its edges are the free sheet's in HSE06, each moved as spin–orbit coupling moves r²SCAN's. The code is our DFT code, but for the crystal, the spin–orbit shifts and the glass's ε∞, which are VASP's.", "check_against_measurements": {"summary": "This method failed its check, against 20 barriers for holes by photoemission on MoS₂ and WS₂ of one or more layers. A change of insulator was 1.31 eV off (root mean square), where 0.5 was allowed and predicting no change gives 1.28. The values were 1.0 eV off, and the worst, one each of TiO₂ and ZnO, 2.5 eV. Three changes of channel on silica were 0.95 eV off, against 0.57. Six conduction edges by internal photoemission were from 0.4 eV too low to 1.4 eV too high. These figures are from before hydrogen was tethered to the anions in the melt. The channel's gap, which the barrier for electrons subtracts, is unchecked, as are the density, the permittivity and the bonds.", "properties": {}}, "caveats": ["The barriers rest on the dipoles of the film's faces, which the potential and the assumed amount of hydrogen set, and the standard errors leave that out. The potential feels no long-range field, and nothing keeps a film unpolarised. So a stack's barriers are for the film's middle, between faces whose own can differ by 2 eV. An insulator that is grown on a sheet may meet it quite differently, and its screening of the sheet's gap isn't included.", "A stack has a gap if r²SCAN gives it over 0.3 eV at its one k-point. The others are averaged in, and the mean is unsound if they are the majority.", "By our own rule, a cell is partly crystallised if its cations' strongest Bragg peak is over half a perfect crystal's. Glassy ones have 0.15 to 0.4 of it, and some lie between.", "The hybrid's gaps of these glasses can miss those of real films by about 2 eV either way. Silica's is 9.9 eV against a measured 8.9 (Afanas'ev and Stesmans, 2000).", "The quick quench leaves defects in some films, such as molecules of water, or silicon with under four anions."], "against_photoemission": "This very pair wasn't compared. In the check's Al₂O₃ on monolayer WS₂, the barrier for holes is 0.32 eV above one group's measured value. In the check's SiO₂ on monolayer WS₂, the barrier for holes is 0.97 eV above one group's measured value. In the check's SiO₂ on multilayer WS₂, the insulator's conduction edge over the channel's valence edge is 0.59 eV above one group's measured value, and the barrier for holes is 0.85 eV above one group's measured value. This design may miss by another amount.", "this_stack": {"electron_barrier_ev": 2.919, "hole_barrier_ev": 3.546, "r2scan_gap_at_one_k_point_ev": 2.369}, "mean_of_all_stacks": {"electron_barrier_ev": 2.26, "hole_barrier_ev": 4.204, "percent_with_a_gap": 100.0}, "partly_crystallised": false, "strongest_bragg_peak_of_the_cations": 0.203, "closest_pair_across_without_hydrogen": {"atoms": "S–O", "angstrom": 2.9}, "hydrogens_on_no_anion": 0, "oxygens_with_two_or_more_hydrogens": 0, "silicons_with_under_four_anions": 0, "quench_ps": 14.4, "structure_from_learned_potential": {"lattice_angstrom": [[10.97, 0.0, 0.0], [-5.485, 9.5, 0.0], [0.0, 0.0, 26.766]], "sites_fractional": [["W", 0.1944, 0.6771, 0.0505], ["S", 0.8617, 0.3446, 0.9918], ["S", 0.8606, 0.3433, 0.1085], ["W", 0.3608, 0.0103, 0.0505], ["S", 0.0272, 0.6788, 0.9929], ["S", 0.0282, 0.6766, 0.1087], ["W", 0.1945, 0.177, 0.0507], ["S", 0.8614, 0.843, 0.9925], ["S", 0.8601, 0.8449, 0.1081], ["W", 0.3614, 0.5101, 0.0517], ["S", 0.0284, 0.1774, 0.992], ["S", 0.0274, 0.1775, 0.1084], ["W", 0.5279, 0.8438, 0.051], ["S", 0.1963, 0.5105, 0.9929], ["S", 0.1931, 0.5102, 0.1092], ["W", 0.5279, 0.3435, 0.0504], ["S", 0.1934, 0.0098, 0.9923], ["S", 0.1944, 0.0108, 0.1092], ["W", 0.695, 0.6762, 0.0512], ["S", 0.3612, 0.3448, 0.9926], ["S", 0.3615, 0.343, 0.1093], ["W", 0.861, 0.0109, 0.0501], ["S", 0.5289, 0.676, 0.9943], ["S", 0.5287, 0.6777, 0.1098], ["W", 0.694, 0.1764, 0.0499], ["S", 0.361, 0.8432, 0.9924], ["S", 0.3605, 0.8437, 0.109], ["W", 0.8608, 0.5103, 0.0506], ["S", 0.5267, 0.1767, 0.9914], ["S", 0.5283, 0.1773, 0.1084], ["W", 0.0278, 0.8442, 0.0513], ["S", 0.6946, 0.5108, 0.9922], ["S", 0.6946, 0.5095, 0.109], ["W", 0.0275, 0.3437, 0.0504], ["S", 0.6934, 0.0084, 0.9918], ["S", 0.6953, 0.0112, 0.1087], ["O", 0.8015, 0.6123, 0.8212], ["O", 0.2326, 0.976, 0.694], ["O", 0.9107, 0.1023, 0.5188], ["O", 0.9369, 0.2365, 0.6282], ["O", 0.2576, 0.3337, 0.3894], ["O", 0.5848, 0.8482, 0.7432], ["O", 0.3058, 0.2996, 0.85], ["O", 0.5193, 0.5681, 0.3863], ["Al", 0.4151, 0.9302, 0.8315], ["O", 0.4748, 0.3133, 0.6856], ["Al", 0.3618, 0.4637, 0.8114], ["Si", 0.8254, 0.7378, 0.4817], ["Si", 0.9351, 0.3882, 0.3883], ["Si", 0.4192, 0.4131, 0.4101], ["O", 0.7005, 0.0663, 0.4432], ["O", 0.2569, 0.7928, 0.8545], ["O", 0.8189, 0.3502, 0.2703], ["Si", 0.7063, 0.4689, 0.79], ["O", 0.7582, 0.3515, 0.7926], ["Si", 0.6815, 0.9308, 0.7915], ["O", 0.404, 0.1557, 0.6025], ["O", 0.693, 0.0436, 0.5884], ["Si", 0.8622, 0.321, 0.6572], ["O", 0.7549, 0.6287, 0.5285], ["O", 0.1719, 0.8088, 0.422], ["Al", 0.0536, 0.1436, 0.2428], ["Si", 0.5393, 0.7268, 0.8688], ["Si", 0.3284, 0.2747, 0.7167], ["Al", 0.9168, 0.1195, 0.3468], ["O", 0.6648, 0.5318, 0.6223], ["O", 0.7794, 0.3526, 0.3761], ["Si", 0.0246, 0.4348, 0.4998], ["Al", 0.1479, 0.0117, 0.2999], ["O", 0.4726, 0.3017, 0.4038], ["O", 0.4256, 0.0941, 0.8591], ["Al", 0.4255, 0.6243, 0.6189], ["O", 0.1012, 0.8866, 0.2522], ["O", 0.0174, 0.2751, 0.239], ["O", 0.9692, 0.1159, 0.4093], ["O", 0.42, 0.9114, 0.5755], ["O", 0.1297, 0.8885, 0.7873], ["Al", 0.0004, 0.3881, 0.278], ["Al", 0.2371, 0.63, 0.8766], ["O", 0.5305, 0.8153, 0.6456], ["O", 0.9506, 0.885, 0.5005], ["O", 0.5103, 0.6208, 0.8232], ["O", 0.9709, 0.7784, 0.6759], ["O", 0.1678, 0.5072, 0.7273], ["O", 0.0439, 0.5876, 0.4884], ["O", 0.1624, 0.2229, 0.4878], ["Si", 0.2766, 0.3848, 0.5077], ["Al", 0.7569, 0.6073, 0.244], ["O", 0.5974, 0.4718, 0.2262], ["O", 0.2333, 0.0583, 0.5329], ["Al", 0.6055, 0.5113, 0.6825], ["O", 0.1111, 0.5636, 0.2782], ["O", 0.7955, 0.5696, 0.3072], ["O", 0.1819, 0.4611, 0.5095], ["O", 0.4004, 0.6763, 0.9017], ["O", 0.2296, 0.5155, 0.8241], ["O", 0.4884, 0.5932, 0.6807], ["O", 0.739, 0.0547, 0.3457], ["O", 0.9081, 0.3397, 0.5396], ["Si", 0.5449, 0.9637, 0.6159], ["O", 0.5253, 0.0488, 0.6613], ["Al", 0.8066, 0.7625, 0.8458], ["O", 0.315, 0.1541, 0.7629], ["O", 0.9565, 0.3335, 0.4458], ["O", 0.0689, 0.5728, 0.8972], ["O", 0.9858, 0.3176, 0.3434], ["O", 0.3542, 0.3992, 0.7533], ["Al", 0.1497, 0.1844, 0.4226], ["O", 0.6872, 0.7599, 0.892], ["O", 0.2802, 0.0369, 0.3454], ["Si", 0.6207, 0.0002, 0.3906], ["O", 0.9739, 0.9962, 0.2029], ["O", 0.3307, 0.3717, 0.5625], ["O", 0.0307, 0.5568, 0.3923], ["O", 0.3984, 0.9731, 0.7714], ["O", 0.9869, 0.4826, 0.6576], ["O", 0.8832, 0.6987, 0.1958], ["O", 0.2515, 0.5621, 0.6314], ["Al", 0.0444, 0.1585, 0.6459], ["O", 0.8289, 0.7891, 0.2685], ["Si", 0.6265, 0.7326, 0.4012], ["Si", 0.8239, 0.2588, 0.7723], ["O", 0.0188, 0.0765, 0.3069], ["O", 0.5499, 0.2701, 0.3088], ["Al", 0.7232, 0.386, 0.3194], ["O", 0.1852, 0.7273, 0.6843], ["Al", 0.0565, 0.0503, 0.5249], ["Al", 0.2848, 0.2003, 0.5768], ["Si", 0.1509, 0.5688, 0.6733], ["Al", 0.4059, 0.2249, 0.8221], ["O", 0.7323, 0.7599, 0.6958], ["Si", 0.1033, 0.4913, 0.7826], ["Si", 0.2621, 0.9794, 0.7525], ["O", 0.0987, 0.1274, 0.5885], ["O", 0.8327, 0.2545, 0.713], ["O", 0.894, 0.6746, 0.4404], ["Si", 0.1332, 0.8305, 0.6618], ["Si", 0.9565, 0.8505, 0.2246], ["O", 0.6964, 0.5085, 0.7338], ["Al", 0.852, 0.1729, 0.5661], ["O", 0.545, 0.6503, 0.5736], ["Si", 0.1664, 0.9298, 0.3895], ["O", 0.9847, 0.8098, 0.8714], ["O", 0.0367, 0.8576, 0.3485], ["Si", 0.5875, 0.764, 0.6945], ["O", 0.5519, 0.8277, 0.396], ["O", 0.7931, 0.885, 0.8061], ["O", 0.2013, 0.2352, 0.6802], ["O", 0.1578, 0.86, 0.6043], ["O", 0.7586, 0.7919, 0.3645], ["O", 0.7352, 0.0965, 0.7914], ["Al", 0.0785, 0.7476, 0.8286], ["Al", 0.3052, 0.9773, 0.5712], ["O", 0.0541, 0.6018, 0.7944], ["Al", 0.5396, 0.2107, 0.6468], ["Al", 0.8703, 0.1331, 0.4585], ["Si", 0.0343, 0.66, 0.4367], ["Al", 0.8584, 0.7464, 0.3306], ["O", 0.9836, 0.3292, 0.794], ["Si", 0.8722, 0.8424, 0.6598], ["O", 0.8141, 0.8033, 0.6033], ["Si", 0.6918, 0.6492, 0.5803], ["O", 0.1654, 0.0384, 0.4272], ["O", 0.5062, 0.0469, 0.3813], ["O", 0.9326, 0.0027, 0.6743], ["Al", 0.4657, 0.1734, 0.362], ["O", 0.4059, 0.4495, 0.4694], ["O", 0.2289, 0.1701, 0.257], ["O", 0.6953, 0.746, 0.4565], ["O", 0.5537, 0.8788, 0.8383], ["O", 0.7213, 0.3074, 0.6353], ["O", 0.5529, 0.3825, 0.8172], ["H", 0.1016, 0.6415, 0.2675], ["H", 0.7574, 0.2581, 0.2566], ["H", 0.2986, 0.1802, 0.2331], ["H", 0.5467, 0.4006, 0.2514], ["H", 0.4421, 0.1145, 0.8947], ["H", 0.2084, 0.2454, 0.8598], ["H", 0.0008, 0.4833, 0.9107], ["H", 0.9857, 0.7907, 0.9067]]}, "structure_after_r2scan": {"lattice_angstrom": [[10.97, 0.0, 0.0], [-5.485, 9.5, 0.0], [0.0, 0.0, 26.766]], "sites_fractional": [["W", 0.2097, 0.6902, 0.0504], ["S", 0.8762, 0.3567, 0.9919], ["S", 0.8754, 0.3563, 0.109], ["W", 0.3759, 0.0231, 0.0506], ["S", 0.043, 0.6921, 0.9923], ["S", 0.0436, 0.6897, 0.1091], ["W", 0.2095, 0.1902, 0.0506], ["S", 0.8765, 0.856, 0.9918], ["S", 0.8747, 0.857, 0.108], ["W", 0.3763, 0.5228, 0.0516], ["S", 0.0435, 0.1907, 0.9916], ["S", 0.0423, 0.1899, 0.1089], ["W", 0.5431, 0.8565, 0.0509], ["S", 0.2106, 0.5224, 0.9929], ["S", 0.2086, 0.5232, 0.1097], ["W", 0.5429, 0.3565, 0.0502], ["S", 0.2092, 0.0234, 0.9919], ["S", 0.2098, 0.0238, 0.1095], ["W", 0.7097, 0.689, 0.0506], ["S", 0.3759, 0.3574, 0.992], ["S", 0.3767, 0.3555, 0.1096], ["W", 0.8761, 0.0237, 0.0499], ["S", 0.5429, 0.6886, 0.9937], ["S", 0.5439, 0.6901, 0.11], ["W", 0.7091, 0.1894, 0.0501], ["S", 0.3768, 0.8571, 0.9919], ["S", 0.376, 0.8566, 0.1093], ["W", 0.8762, 0.5238, 0.0504], ["S", 0.5416, 0.1891, 0.9914], ["S", 0.5431, 0.19, 0.1089], ["W", 0.0429, 0.8571, 0.051], ["S", 0.7097, 0.5234, 0.9914], ["S", 0.7093, 0.522, 0.1089], ["W", 0.0427, 0.3566, 0.0506], ["S", 0.7084, 0.0222, 0.9915], ["S", 0.7104, 0.024, 0.1091], ["O", 0.8007, 0.6116, 0.8199], ["O", 0.229, 0.9733, 0.6936], ["O", 0.906, 0.0985, 0.5187], ["O", 0.9335, 0.2329, 0.6278], ["O", 0.2531, 0.3293, 0.3896], ["O", 0.5818, 0.8463, 0.7429], ["O", 0.3042, 0.299, 0.8496], ["O", 0.5145, 0.5632, 0.3864], ["Al", 0.4093, 0.9245, 0.8312], ["O", 0.4694, 0.309, 0.6852], ["Al", 0.3578, 0.461, 0.8111], ["Si", 0.8196, 0.7324, 0.4821], ["Si", 0.9303, 0.3855, 0.3884], ["Si", 0.4146, 0.4088, 0.4104], ["O", 0.6957, 0.0623, 0.4434], ["O", 0.2508, 0.7877, 0.8546], ["O", 0.8144, 0.3455, 0.2704], ["Si", 0.7035, 0.4667, 0.7894], ["O", 0.7562, 0.35, 0.791], ["Si", 0.6779, 0.9286, 0.7915], ["O", 0.3992, 0.1523, 0.6022], ["O", 0.6893, 0.0409, 0.589], ["Si", 0.8582, 0.3163, 0.657], ["O", 0.7489, 0.6218, 0.5286], ["O", 0.1684, 0.8055, 0.4226], ["Al", 0.0535, 0.144, 0.2438], ["Si", 0.5358, 0.7227, 0.8681], ["Si", 0.3242, 0.2695, 0.717], ["Al", 0.9128, 0.1168, 0.347], ["O", 0.6564, 0.5257, 0.6222], ["O", 0.7749, 0.3503, 0.376], ["Si", 0.0187, 0.431, 0.5], ["Al", 0.1457, 0.0102, 0.3009], ["O", 0.4674, 0.2964, 0.4053], ["O", 0.4238, 0.0905, 0.8576], ["Al", 0.4213, 0.6222, 0.6187], ["O", 0.101, 0.8867, 0.2528], ["O", 0.0182, 0.276, 0.2396], ["O", 0.9644, 0.1138, 0.4096], ["O", 0.4152, 0.9077, 0.5761], ["O", 0.1261, 0.8853, 0.7864], ["Al", 0.9965, 0.3857, 0.2787], ["Al", 0.2325, 0.625, 0.8764], ["O", 0.5265, 0.8128, 0.6456], ["O", 0.9429, 0.8791, 0.5019], ["O", 0.5071, 0.618, 0.822], ["O", 0.9671, 0.7757, 0.6763], ["O", 0.1661, 0.5053, 0.727], ["O", 0.0394, 0.5848, 0.4892], ["O", 0.1578, 0.2193, 0.4879], ["Si", 0.2711, 0.3813, 0.5077], ["Al", 0.7591, 0.6072, 0.2431], ["O", 0.6012, 0.4714, 0.2242], ["O", 0.2286, 0.0541, 0.5325], ["Al", 0.5986, 0.5078, 0.6825], ["O", 0.1, 0.5616, 0.2827], ["O", 0.7923, 0.5668, 0.3067], ["O", 0.1758, 0.4569, 0.5096], ["O", 0.3967, 0.6715, 0.9009], ["O", 0.2258, 0.5118, 0.8235], ["O", 0.4824, 0.5905, 0.6808], ["O", 0.735, 0.0496, 0.346], ["O", 0.9026, 0.3363, 0.5402], ["Si", 0.5407, 0.9613, 0.6163], ["O", 0.5209, 0.0468, 0.6615], ["Al", 0.8038, 0.7601, 0.8453], ["O", 0.3149, 0.1506, 0.763], ["O", 0.9505, 0.3301, 0.4462], ["O", 0.0651, 0.5599, 0.8983], ["O", 0.9813, 0.3143, 0.344], ["O", 0.3519, 0.395, 0.7534], ["Al", 0.1445, 0.1803, 0.4226], ["O", 0.6839, 0.7558, 0.8911], ["O", 0.276, 0.0352, 0.3471], ["Si", 0.6163, 0.9955, 0.3906], ["O", 0.9742, 0.9975, 0.2036], ["O", 0.3251, 0.3679, 0.5626], ["O", 0.0268, 0.5535, 0.3932], ["O", 0.3932, 0.9644, 0.7707], ["O", 0.9827, 0.4778, 0.6583], ["O", 0.8852, 0.701, 0.1952], ["O", 0.2473, 0.5602, 0.6308], ["Al", 0.0397, 0.1535, 0.6459], ["O", 0.828, 0.7875, 0.2684], ["Si", 0.6218, 0.7277, 0.4011], ["Si", 0.8201, 0.2552, 0.7716], ["O", 0.0146, 0.0733, 0.3075], ["O", 0.5448, 0.2681, 0.3094], ["Al", 0.7189, 0.3829, 0.319], ["O", 0.1806, 0.7242, 0.6842], ["Al", 0.0512, 0.0453, 0.5246], ["Al", 0.2801, 0.1964, 0.5761], ["Si", 0.1471, 0.566, 0.6731], ["Al", 0.4039, 0.2236, 0.8225], ["O", 0.7265, 0.7542, 0.6958], ["Si", 0.1001, 0.4883, 0.7822], ["Si", 0.2595, 0.9756, 0.752], ["O", 0.0942, 0.1225, 0.5885], ["O", 0.827, 0.2466, 0.7122], ["O", 0.8899, 0.6711, 0.4408], ["Si", 0.1289, 0.8278, 0.6617], ["Si", 0.9569, 0.8515, 0.225], ["O", 0.6902, 0.5046, 0.7333], ["Al", 0.8478, 0.1693, 0.566], ["O", 0.5404, 0.6472, 0.5734], ["Si", 0.1608, 0.9256, 0.3902], ["O", 0.9815, 0.8073, 0.8703], ["O", 0.0328, 0.8538, 0.3486], ["Si", 0.5832, 0.7611, 0.6944], ["O", 0.5477, 0.8232, 0.3962], ["O", 0.7897, 0.8829, 0.8058], ["O", 0.1943, 0.228, 0.6816], ["O", 0.1529, 0.857, 0.6041], ["O", 0.7542, 0.7864, 0.3646], ["O", 0.7305, 0.0941, 0.7919], ["Al", 0.074, 0.7447, 0.8276], ["Al", 0.301, 0.9741, 0.571], ["O", 0.0506, 0.5984, 0.7942], ["Al", 0.5358, 0.2087, 0.6462], ["Al", 0.8654, 0.1301, 0.4585], ["Si", 0.0303, 0.6568, 0.4373], ["Al", 0.8547, 0.7429, 0.3305], ["O", 0.9802, 0.3259, 0.7928], ["Si", 0.8665, 0.8372, 0.6599], ["O", 0.8083, 0.7968, 0.6035], ["Si", 0.6858, 0.6436, 0.5801], ["O", 0.154, 0.0312, 0.428], ["O", 0.5028, 0.0436, 0.3812], ["O", 0.9246, 0.9978, 0.6735], ["Al", 0.4626, 0.1709, 0.3626], ["O", 0.4002, 0.4465, 0.4695], ["O", 0.2275, 0.1699, 0.2592], ["O", 0.6896, 0.7401, 0.4566], ["O", 0.5492, 0.8746, 0.8379], ["O", 0.7177, 0.3042, 0.6351], ["O", 0.552, 0.3801, 0.8176], ["H", 0.1017, 0.6385, 0.2653], ["H", 0.7533, 0.2552, 0.2553], ["H", 0.3032, 0.1867, 0.237], ["H", 0.5467, 0.4025, 0.2496], ["H", 0.4459, 0.1124, 0.8929], ["H", 0.2125, 0.2494, 0.8647], ["H", 0.9961, 0.4671, 0.9089], ["H", 0.9928, 0.8069, 0.9061]]}, "definitions": "The barrier for holes is the channel's valence edge less the insulator's, and that for electrons is the insulator's conduction edge less the channel's. By our own rule, the glass's valence edge passes over one filled level for every 20 anions, which in oxides usually puts it 0.2 to 0.7 eV under the highest, and with nitrogen can put it further. Its conduction edge passes over up to as many empty levels that are spread over fewer than ten atoms.", "run_times": ["r²SCAN and HSE06 on the channel in our DFT code, 2 runs (3 to 12 atoms): 22 to 28 s each on 16 vCPUs (AMD EPYC, Intel Xeon).", "melt, quench and vibrations of the glass with PET-MAD, 6 runs (121 atoms): 1,973 to 2,787 s each on 4 vCPUs (AMD EPYC).", "r²SCAN relaxation of the glass in our DFT code, 6 runs (121 atoms): 88 to 274 s each on 16 vCPUs (AMD EPYC).", "levels of the glass in our DFT code, once with HSE06 and twice with dielectric-dependent PBE0, 6 runs (121 atoms): 221 to 248 s each on 16 vCPUs (AMD EPYC).", "melt and quench of the film with PET-MAD, 16 runs (144 atoms): 880 to 1,830 s each on 4 vCPUs (AMD EPYC, Intel Xeon).", "relaxation of the sheet on the film with PET-MAD and D3, 16 runs (180 atoms): 445 to 787 s each on 4 vCPUs (AMD EPYC).", "r²SCAN+rVV10 relaxation of the stack in our DFT code, 16 runs (180 atoms): 59 to 213 s each on 16 vCPUs (AMD EPYC, Intel Xeon)."]}